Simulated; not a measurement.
{"formula": "CdGaSbTe", "space_group": "R3m", "property": "dielectric response", "method": {"name": "r²SCAN perturbation theory for the field, and r²SCAN+rVV10 finite displacements for the vibrations, at 0 K", "program": "dft", "known_error": "In our tests against measurements, in r²SCAN, electronic permittivities of main-group and closed-shell compounds were typically 4% too high (65 crystals), and static ones under 20 were 4% off (85, mostly measured at room temperature)."}, "notes": ["In our tests on crystals that have gaps under 1.5 eV and no Pb or Bi, the electronic permittivity was up to 40% off.", "The indices and the reflectance, at normal incidence, hold well below the gap and above the vibrations, and the polarisability is by Clausius and Mossotti's relation. A single permittivity is a mean over directions, and the single index and the reflectance follow from the mean electronic permittivity. The principal indices are listed lowest first, and the birefringence is their spread.", "Tensors have x along a and y in the plane of a and b, and a Born tensor is that of the atom at its site's listed position, with a row for each direction of the field.", "The listed frequencies are harmonic, at Γ and transverse, with each degenerate set given once. Stability away from Γ wasn't calculated.", "The static permittivity is for a cell that keeps its shape, so it leaves out any part from a piezoelectric strain.", "The remaining notes are on the crystal's structure and ground state.", "The ground state's two gaps alone don't show whether spin–orbit coupling has inverted the bands.", "Without spin–orbit coupling, a narrow gap in r²SCAN+rVV10 of a compound of Sb, Te, Hg or Tl can be too wide as well as too narrow.", "With spin–orbit coupling a gap in r²SCAN+rVV10 is usually too narrow, unless the bands are inverted, so it needn't be nearer the real one than the gap without."], "caution": "Some of these results are doubtful; see the notes after them.", "values": {"static_permittivity": 14.5, "electronic_permittivity": 12.2, "ionic_permittivity": 2.31, "refractive_index": 3.49, "principal_refractive_indices": [3.332, 3.564, 3.564], "birefringence": 0.232, "reflectance_below_the_gap": 0.307, "electronic_polarisability_Å3_per_formula_unit": 23.6, "static_permittivity_tensor": [[14.8, 0, 0], [0, 14.8, 0], [0, 0, 13.9]], "electronic_permittivity_tensor": [[12.7, 0, 0], [0, 12.7, 0], [0, 0, 11.1]], "born_charges_e": [{"site": "Cd", "mean": 2.07, "tensor": [[1.96, 0, 0], [0, 1.96, 0], [0, 0, 2.29]]}, {"site": "Ga", "mean": 2.14, "tensor": [[2.11, 0, 0], [0, 2.11, 0], [0, 0, 2.2]]}, {"site": "Sb", "mean": -1.81, "tensor": [[-2.08, 0, 0], [0, -2.08, 0], [0, 0, -1.27]]}, {"site": "Te", "mean": -2.39, "tensor": [[-1.98, 0, 0], [0, -1.98, 0], [0, 0, -3.21]]}], "infrared_active_frequencies_cm-1": [34, 131, 145, 165, 198, 211], "permittivity_that_each_adds": [0.03, 0.37, 0.75, 0.03, 0.52, 0.61], "other_optical_frequencies_cm-1": [], "highest_polar_longitudinal_frequency_cm-1": 219}, "structure": {"cell": {"a": 4.419, "c": 22.231}, "sites": [["Cd", "3a", 0, 0, 0], ["Ga", "3a", 0, 0, 0.4945], ["Sb", "3a", 0, 0, 0.1249], ["Te", "3a", 0, 0, 0.6143]], "relaxed_in": "r²SCAN+rVV10", "starting_structure": "a calculated one, made by putting other elements into a structure from the Materials Project or the Crystallography Open Database and relaxing it with the learned potential PET-OMat"}, "ground_state": {"method": "r²SCAN+rVV10", "program": "dft", "energy_above_hull_meV_per_atom": 42, "magnetic_order": "none"}, "notes_on_the_results": {"notes": ["The least direct gap is only 0.33 eV in r²SCAN, whose gaps are usually too narrow, so the electronic permittivity and the figures that follow from it may be too large. In our tests r²SCAN's ε∞ was 7% above measurement in GaAs, but 29% in Cu₂O, whose band edge has d states.", "Of the 2.31 that the ions add to the mean permittivity, 0.75 comes from the vibration at 145 cm⁻¹ (kinetic energy 51% Te and 49% Cd), 0.61 from that at 211 cm⁻¹ (63% Ga and 37% Sb) and 0.52 from that at 198 cm⁻¹ (72% Ga, 15% Te and 12% Sb). The lowest vibration that adds 0.1 or more is at 131 cm⁻¹ (48% Te, 34% Cd and 11% Sb), and adds 0.37. The polar vibrations' mean frequency, weighted by what each adds and taken over inverse squares, is 163 cm⁻¹. That leaves out those under 131 cm⁻¹, which together add only 0.03.", "The lowest optical vibration's kinetic energy is 35% Sb, 25% Cd, 21% Ga and 19% Te, and the highest one's 63% Ga and 37% Sb.", "Spin–orbit coupling more than halves the gap in r²SCAN+rVV10, so these values, which leave it out, may be far off."]}, "run_times": {"this_property": ["r²SCAN+rVV10 finite-difference Γ-point phonons with their ground state (4 atoms, 338 k-points): 33 s on 16 vCPUs (AMD EPYC).", "r²SCAN DFPT permittivity and Born charges with their ground state (4 atoms, 338 k-points, further k-points of its own for the field's response): 3.6 min on 4 vCPUs (Intel Xeon 6975P-C).", "Together these used 23 vCPU-minutes."]}}